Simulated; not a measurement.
{"step": "CHCHCHCHCH* → CHCHCHCCH* + H*", "face": "Cu(111)", "about": "Part of a network of reactions for the thermal atomic layer deposition of Cu on itself. The slab was cut from the crystal at rev-vdW-DF2's lattice (a = 3.608 Å), and is 6.2 Å thick, with its lowest 50% of atoms held. In rev-vdW-DF2's tests of this slab with Cl, CO and an adatom, a finer k-mesh than the energies' moved an energy of adsorption by up to 0.02 eV (1.4%), a wider cell (where the site was the same) by 0.03 eV (2.2%), and more held layers by 0.04 eV (3.0%), where the percentages are of those energies' mean size.", "method": "Plane-wave PAW DFT in our DFT code. rev-vdW-DF2 made the structures and vibrations, from starts that learned potentials proposed, and r²SCAN+rVV10, optB88-vdW and RPBE are single points on those structures. optB88-vdW is close kin to rev-vdW-DF2, so their agreement shows little, and RPBE has no dispersion, so it binds large fragments too weakly. A star marks what is adsorbed. Each fragment is alone in its cell on a clean face, where a film that grows is crowded and rough. Energies are electronic, with no zero-point energy unless they say so. The slab is Cu64, with its lowest 32 atoms held, in a cell of 0.90 nm² by 22.5 Å, with a dipole correction. Its k-mesh is 2×2 shifted for structures and 4×4 shifted for energies, which are extrapolated from a Gaussian smearing of 0.2 eV. Each energy had a search for lower electronic states. rev-vdW-DF2's also tested for a magnet, and the other methods have spin only where it found one. Wavenumbers are with the slab held still, so by the reduced mass the stretch of a bond to one of its atoms is too low, by up to about half where that atom is much the lighter. Reactants and products are each at their lowest found, and apart, from runs that aren't among those timed here. Atoms count as bonded within 1.22 times the sum of their covalent radii plus 0.1 Å, and hollows of different stacking aren't told apart.", "search": "The learned potential PET-MAD began 18 scans and 40 guesses with the bonds half made, and refined the lowest, which it also tried at 24 other places. Another learned potential climbed from 32 copies of the lowest tops. DFT tried 3 of the lowest paths, and a lower one may exist. Moves between sites and conformers are taken to be faster than the step. One calculator jumped between all these structures, which is the likely cause of any warning on its trajectory's energy.", "known_errors": ["Against 15 barriers of small molecules on Ru, Rh, Ir and NiAl, derived from measurements (three are those of functionals that match molecular beams, one of them RPBE), the mean absolute error was 0.41 eV (46% of the mean size) in rev-vdW-DF2, 0.50 (55%) in r²SCAN+rVV10, 0.35 (39%) in optB88-vdW and 0.16 (18%) in RPBE. On average rev-vdW-DF2 put the 7 from the gas 0.56 eV (77%) too low, the 5 splittings on the surface 0.29 eV (31%) too low and the 3 recombinations 0.28 eV (22%) too high. In rev-vdW-DF2, 29 differences between them of over 0.2 eV (0.87 on average) were 58% off, and 86% had the right sign. So rev-vdW-DF2 missed our pass mark (0.2 eV and 25%, with differences under 50% off and 85% right in sign). RPBE met it. Trends between faces are barely tested. No measured case had a halogen, a precursor or a large ligand, or was on Mo or a silicide.", "A random 162 steps were searched again on PET-MAD alone, about three times as hard and from another seed. In rev-vdW-DF2 its top was over 0.1 eV lower (about 14% of a typical barrier) in 24, and that much higher in 11. Only 10 of the lower ones were converged saddles that lead to the products, and those were at most 0.5 eV lower.", "As a test of the program alone, VASP made r²SCAN+rVV10 single points on the same structures for 1099 steps of smaller fragments without spin. Its barriers differed from our DFT code's by a mean 0.004 eV (0.6% of their mean size), and by at most 0.03."], "outcome": "The top is a saddle that was converged on DFT's forces, with a negative curvature along its mode. DFT relaxations from its two sides gave the structures before and after it. Those could stop at 0.05 eV/Å, so either may be a shelf and no true minimum.", "top_above_the_reactants_eV": {"rev-vdW-DF2": 1.34, "r²SCAN+rVV10": 1.49, "optB88-vdW": 1.32, "RPBE": 1.18, "range": "0.31 eV, 23% of their mean size (0.17 eV without RPBE)"}, "reaction_energy_eV": {"rev-vdW-DF2": 0.44, "r²SCAN+rVV10": 0.43, "optB88-vdW": 0.45, "RPBE": 0.33, "range": "0.12 eV, 29% of their mean size (0.02 eV without RPBE)", "signs": "agree"}, "rates": {"about": "By transition-state theory, at kT/h over the highest in free energy of the top and the two sides, with no tunnelling, diffusion or count of equivalent paths. Where two fragments meet, a constant is per site, and is to be multiplied by both coverages. The adsorbate's atoms vibrate harmonically on a rigid slab, with imaginary modes and those under 50 cm⁻¹ raised to that, which understates the entropy of what is loosely bound.", "°C": [200, 300, 400], "forward": {"rev-vdW-DF2_zero_point_change_to_the_top_eV": -0.18, "rev-vdW-DF2_prefactor_over_the_top_at_300_°C_per_s": "2.3e+13", "log10_rate_constant_per_s": {"rev-vdW-DF2": [0.9, 3.2, 4.8], "r²SCAN+rVV10": [-0.7, 1.8, 3.6], "optB88-vdW": [1.1, 3.3, 4.9], "RPBE": [2.6, 4.5, 5.9], "range": [3.3, 2.7, 2.3], "range_without_RPBE": [1.8, 1.5, 1.3]}}, "backward": {"rev-vdW-DF2_zero_point_change_to_the_top_eV": -0.03, "rev-vdW-DF2_prefactor_over_the_top_at_300_°C_per_s": "1.2e+13", "log10_rate_constant_per_s": {"rev-vdW-DF2": [3.7, 5.4, 6.6], "r²SCAN+rVV10": [2.0, 4.0, 5.4], "optB88-vdW": [4.1, 5.7, 6.8], "RPBE": [4.2, 5.8, 6.9], "range": [2.2, 1.8, 1.5], "range_without_RPBE": [2.1, 1.7, 1.4]}}}, "in_rev-vdW-DF2": {"apart": {"CHCHCHCHCH*": "C to 3 Cu (×2); C to 1 Cu (×3); H to 1 Cu", "CHCHCHCCH*": "C to 3 Cu (×3)", "H*": "H to 3 Cu"}, "along_the_path": {"before": {"eV_against_the_top_on_the_structures_mesh": -0.75, "parting_C3–H4_Å": 1.1, "bonded": "C to 3 Cu (×2); C to 1 Cu"}, "top": {"eV_against_the_top_on_the_structures_mesh": 0.0, "parting_C3–H4_Å": 1.72, "bonded": "C to 3 Cu (×2); C to 1 Cu; H to 3 Cu"}, "after": {"eV_against_the_top_on_the_structures_mesh": -0.09, "parting_C3–H4_Å": 2.25, "bonded": "C to 3 Cu (×2); C to 1 Cu; H to 3 Cu"}}, "at_the_top": {"bonds_to_the_slab_Å": {"C1–Cu(s)": [2.0, 2.23, 2.23], "C3–Cu(s)": [2.06], "H4–Cu(s)": [1.72, 1.75, 1.85], "C9–Cu(s)": [2.05, 2.08, 2.3]}, "own_bonds_Å": {"C1–C3": 1.36, "C3–C5": 1.37, "C5–C7": 1.41, "C7–C9": 1.41}, "bader_charge_e": -0.95, "bader_charges_e": {"C1": -0.29, "C3": -0.26, "C5": 0.03, "C7": 0.01, "C9": -0.4}, "work_function_eV": {"clean": 5.02, "with_it": 4.35}, "d_band_centre_of_the_bonded_atoms_when_clean_eV": -2.44, "largest_move_of_a_slab_atom_Å": 0.16, "wavenumbers_cm-1": "613i 97 119 190 222 251 295 330 390 439 557 636 650 704 754 871 912 934 992 1060 1104 1229 1267 1355 1405 1578 2764 2877 3008 3034", "structure_Å": "C1 0.00 0.00 1.62; H2 -0.89 -0.34 2.20; C3 1.19 -0.50 2.04; H4 2.45 -0.03 0.96; C5 1.97 -1.03 3.03; H6 1.74 -0.74 4.06; C7 3.10 -1.86 2.83; H8 3.59 -2.17 3.76; C9 3.70 -2.31 1.64; H10 4.59 -2.91 1.95; Cu(s) -1.28 -0.89 0.02; Cu(s) 1.26 -0.91 0.02; Cu(s) -0.05 1.36 0.15; Cu(s) 3.86 -0.89 0.13; Cu(s) 2.61 1.37 -0.03; Cu(s) 2.58 -3.13 0.13; Cu(s) 5.13 -3.08 0.02"}}, "run_times": ["a search for a fragment's poses with the learned potential PET-MAD (74 atoms): 398 s on 16 vCPUs (AMD EPYC).", "a search for a step's saddles with the learned potential PET-MAD (74 atoms): 630 s on 16 vCPUs (AMD EPYC).", "rev-vdW-DF2 search for a saddle and its ends in our DFT code, with the learned potential PET-MAD choosing the steps (74 atoms): 929 s on 16 vCPUs (AMD EPYC).", "rev-vdW-DF2 relaxation of a slab in our DFT code (64 atoms): 33 s on 16 vCPUs (AMD EPYC).", "rev-vdW-DF2 single point on a slab in our DFT code, with a search for lower electronic states, 3 runs (64 to 74 atoms): 61 to 422 s each on 16 vCPUs (AMD EPYC, Intel Xeon).", "r²SCAN+rVV10 single point on a slab in our DFT code, with a search for lower electronic states, 2 runs (64 to 74 atoms): 156 to 382 s each on 16 vCPUs (AMD EPYC, Intel Xeon).", "optB88-vdW single point on a slab in our DFT code, with a search for lower electronic states, 2 runs (64 to 74 atoms): 51 to 89 s each on 16 vCPUs (AMD EPYC, Intel Xeon).", "RPBE single point on a slab in our DFT code, with a search for lower electronic states, 2 runs (64 to 74 atoms): 42 to 49 s each on 16 vCPUs (AMD EPYC).", "searches for saddles and their ends with a learned potential, and not DFT (74 atoms): 24 s on one shared H100.", "rev-vdW-DF2 force constants of an adsorbate by finite differences in our DFT code, 2 runs (74 atoms): 647 to 925 s each on 16 vCPUs (Intel Xeon)."]}